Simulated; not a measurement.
{"formula": "AgGaS2", "space_group": "I-42d", "property": "relaxed structure and ground state", "method": {"name": "r²SCAN", "program": "VASP 6.6.1", "in_general": "The crystal is relaxed with density functional theory in VASP, a plane-wave PAW code, using r²SCAN, a meta-GGA functional, with spin. DFT starts from a learned potential's guess (PET-MAD or PET-OMat) where that lies near the starting structure, and from the starting structure too where the guess goes far. A few collinear magnetic orders are tried wherever a moment survives, and the relaxation keeps the starting symmetry unless such an order lowers it. All this is at 0 K, for perfectly ordered crystals, without zero-point energy, spin–orbit coupling, a Hubbard U or long-range dispersion forces. VASP gives the energies, forces and stresses, and our own optimiser moves the atoms and the cell, with the stress corrected for the finite cutoff."}, "structure": {"cell": {"a": 5.758, "c": 10.392}, "sites": [["Ag", "4a", 0, 0, 0], ["Ga", "4b", 0, 0, 0.5], ["S", "8d", 0.2893, 0.25, 0.125]], "relaxed_in": "r²SCAN", "starting_structure": "a measured one from the Crystallography Open Database", "before_relaxation": {"space_group": "I-42d", "cell": {"a": 5.743, "c": 10.26}, "sites": [["Ag", "4a", 0, 0, 0], ["Ga", "4b", 0, 0, 0.5], ["S", "8d", 0.28, 0.25, 0.125]]}}, "values": {"volume_Å3_per_atom": 21.53, "density_g_per_cm3": 4.66, "formation_energy_eV_per_atom": -0.632, "cohesive_energy_eV_per_atom": 3.52, "band_gap_eV": 1.55, "least_direct_gap_eV": 1.55, "magnetic_order": "none"}, "measured": ["Measured at an unlisted temperature: a = 5.743 Å and c = 10.260 Å (Hahn et al., Zeitschrift für anorganische und allgemeine Chemie, 1953; COD 1509348). The relaxed volume is 1.8% larger. In the measured cell, the relaxed fractional coordinates put every atom within 0.06 Å of its measured place."], "notes_on_the_results": {"notes": ["Relaxed AgGaS₂: space group I-42d, 8 atoms in the primitive cell, 21.53 Å³ per atom, 4.66 g/cm³", "Neighbours: Ag has 4 S at 2.56 Å [AgS₄ tetrahedron, angles 105 to 119°]. Ga has 4 S at 2.29 Å [GaS₄ tetrahedron]. S has 2 Ga at 2.29 Å (116° apart) and 2 Ag at 2.56 Å. The shortest Ag–Ag distance is 3.88 Å, Ag–Ga 3.88 Å and Ga–Ga 3.88 Å.", "Formation energy: −0.632 eV per atom, from fcc Ag (space group Fm-3m), α-Ga (space group Cmce) and orthorhombic S₈ (space group Fddd).", "Magnetism: no moments survive from a start with parallel spins.", "Band gap (r²SCAN): 1.55 eV, direct, at Γ."]}, "run_times": {"this_calculation": ["VASP, r²SCAN single point, 2 runs (8 atoms): 1.7 min (32 k-points, spin-polarised, light settings) and 2.7 min (147 k-points) on 4 vCPUs (AMD EPYC).", "The learned potential PET-OMat, finite-difference Hessian to precondition DFT's relaxation (8 atoms): 7 s on 4 vCPUs (Intel Xeon).", "VASP, r²SCAN relaxation (8 atoms, 32 k-points, 3 steps): 3.0 min on 4 vCPUs (AMD EPYC).", "VASP, r²SCAN single point with band energies (8 atoms, 75 k-points, bands at 41 k-points): 3.3 min on 4 vCPUs (AMD EPYC).", "Together these used 44 vCPU-minutes."]}}